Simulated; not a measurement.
{"formula": "Sr2Pt3AuAs4", "space_group": "P-4m2", "property": "electric field gradients and quadrupole couplings", "method": {"name": "r²SCAN", "program": "dft", "known_error": "These runs use's own PAW data, which differ from the ground state's."}, "notes": ["The gradients are for atoms at rest. Vzz is the tensor's principal value of largest size. A coupling is the size of eQVzz/h, for the isotope's tabulated quadrupole moment Q (Stone, IAEA, INDC(NDS)-0833, 2021). A site's number counts its element's sites in the structure's order.", "Spin–orbit coupling is left out, which can move the gradients at and beside Pt and Au. In our tests it moved some heavy elements' by next to nothing, and Bi's in Bi₂Se₃ by over half."], "caution": "Some of these results are doubtful; see the notes after them.", "values": {"sites": {"Sr": {"Vzz_1e21_V_per_m2": 0.63, "asymmetry": 0.04, "isotope": "87Sr", "quadrupole_coupling_size_MHz": 4.66, "highest_NQR_line_MHz": 0.777}, "Pt1": {"Vzz_1e21_V_per_m2": null}, "Pt2": {"Vzz_1e21_V_per_m2": null}, "Au": {"Vzz_1e21_V_per_m2": -2.87, "asymmetry": 0.0, "Vzz_axis": "along c", "isotope": "197Au", "quadrupole_coupling_size_MHz": 38.0, "highest_NQR_line_MHz": 19.0}, "As1": {"Vzz_1e21_V_per_m2": -7.21, "asymmetry": 0.0, "isotope": "75As", "quadrupole_coupling_size_MHz": 54.2, "highest_NQR_line_MHz": 27.1}, "As2": {"Vzz_1e21_V_per_m2": -7.49, "asymmetry": 0.0, "isotope": "75As", "quadrupole_coupling_size_MHz": 56.3, "highest_NQR_line_MHz": 28.2}, "As3": {"Vzz_1e21_V_per_m2": -0.89, "asymmetry": 0.02, "isotope": "75As", "quadrupole_coupling_size_MHz": 6.66, "highest_NQR_line_MHz": 3.33}}}, "structure": {"cell": {"a": 4.495, "c": 10.112}, "sites": [["Sr", "2g", 0, 0.5, 0.2512], ["Pt", "1a", 0, 0, 0], ["Pt", "2g", 0, 0.5, 0.6148], ["Au", "1b", 0.5, 0.5, 0], ["As", "1c", 0.5, 0.5, 0.5], ["As", "1d", 0, 0, 0.5], ["As", "2g", 0, 0.5, 0.8605]], "relaxed_in": "r²SCAN", "starting_structure": "a calculated one from the Alexandria database"}, "ground_state": {"method": "r²SCAN", "program": "dft", "energy_above_hull_meV_per_atom": 107, "magnetic_order": "none"}, "notes_on_the_results": {"notes": ["In 10²¹ V/m², Vzz comes out as −4.96 (asymmetry 0.00) at Pt1 and −6.15 (asymmetry 0.39) at Pt2. That isn't given as a value, since it's what is left of large parts that cancel, on which our codes have disagreed.", "By Löwdin's projections in the DFT code, Au's d orbitals hold 9.64 electrons, and dxy + dx²−y² − (dxz + dyz)/2 − dz² is +0.02, with z along the axis of Vzz. These counts move charge from anions to cations, so they compare only between sites with like neighbours, and to about 0.03 electron. A positive imbalance makes Vzz more positive, but uneven p orbitals, which aren't counted, often outweigh it.", "The gradient at Au is less sure than the known error says. Those of linear gold(I) were 11 to 38% too small, and those of square-planar gold(III) up to 1.9 mm/s off, most of all where the measured one is near zero.", "At Sr, As1, As2 and As3, a coarser mesh of k-points may change the gradient by up to a quarter, or by 0.04 × 10²¹ V/m² where it is small."]}, "run_times": {"this_property": ["r²SCAN single point with electric field gradients (10 atoms, 1,960 k-points): 94 s on 4 vCPUs (Intel Xeon).", "r²SCAN single point with electric field gradients on a coarser k-mesh as a check (10 atoms, 968 k-points): 2.1 min on 4 vCPUs (Intel Xeon).", "r²SCAN single point (10 atoms, 432 k-points): 87 s on 4 vCPUs (Intel Xeon).", "Together these used 21 vCPU-minutes."]}}